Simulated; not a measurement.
{"formula": "Ni5Pt7", "space_group": "Pm", "property": "relaxed structure and formation energy", "method": {"name": "r²SCAN", "program": "our DFT code", "known_error": "On magnetic metals in our tests, it missed measured formation enthalpies by 0.08 eV per atom and volumes by 2% on average. Its competing phases and elements may have used any of our builds. Put on one zero, their energies agreed within 0.13 meV per atom in nine of ten, but about one magnetic run in fifty ended in another state."}, "notes": ["A learned potential took the relaxation's first steps, and DFT finished it. No distortion of lower symmetry was looked for, except any that an order of spins or orbitals brings, so the crystal may be unstable against one.", "The values with spin–orbit coupling rest on a further run, with no atom moved and the spins started along c. All the others leave it out. In our tests on six compounds, our DFT code and VASP differed by 0.01 eV per atom on average in the coupling's effect on the formation energy.", "The hull is built from a list of measured and predicted phases of these elements, in the same method. Most of those were relaxed by a learned potential and then loosely by DFT, which in a few left the potential's cell as it was.", "In our tests the cohesive energies of 22 transition metals missed by 0.4 eV per atom on average, and a compound carries its elements' errors in proportion.", "The states at the Fermi level are averaged over about 0.1 eV.", "A label such as Ni1 counts that element's sites, in the structure's order.", "The formation energy is relative to ferromagnetic fcc Ni and fcc Pt.", "r²SCAN can give a metal moments that are too large, or that the real one lacks, and can choose the wrong order."], "values": {"formation_energy_eV_per_atom": -0.08, "energy_above_hull_meV_per_atom": 48, "cohesive_energy_eV_per_atom": 5.33, "band_gap_eV": 0.0, "states_at_fermi_level_per_eV_per_atom": 0.79, "unenhanced_sommerfeld_coefficient_mJ_per_K2_per_mol_of_atoms": 1.86, "density_g_per_cm3": 16.81, "volume_Å3_per_atom": 13.65, "magnetic_order": "ferromagnetic", "kind_of_order_is_decided_in_this_method": true, "net_moment_μB_per_formula_unit": 6.7, "formation_energy_with_spin_orbit_eV_per_atom": -0.07, "band_gap_with_spin_orbit_eV": 0.0, "states_at_fermi_level_with_spin_orbit_per_eV_per_atom": 0.83, "dimensions_of_bonding": 3, "is_polar": true, "nearest_neighbours_Å": {"Ni–Pt": 2.52, "Ni–Ni": 2.55, "Pt–Pt": 2.67}, "neighbours": {"Ni1": "5 Pt (1 at 2.52, 2 at 2.55 and 2 at 2.59 Å) and 7 Ni at 2.60 to 2.75 Å [cuboctahedron]", "Ni2": "5 Ni (2 at 2.55, 1 at 2.58 and 2 at 2.72 Å) and 7 Pt at 2.59 to 2.77 Å [cuboctahedron]", "Ni3": "6 Pt (4 at 2.54 and 2 at 2.73 Å) and 6 Ni (3 at 2.58, 2 at 2.72 and 1 at 2.75 Å) [cuboctahedron]", "Ni4": "8 Ni at 2.55 to 2.72 Å and 4 Pt (1 at 2.57, 2 at 2.60 and 1 at 2.62 Å) [cuboctahedron]", "Ni5": "8 Pt at 2.59 to 2.78 Å and 4 Ni (2 at 2.60 and 2 at 2.72 Å) [cuboctahedron]", "Pt1": "5 Ni (1 at 2.52, 2 at 2.59 and 2 at 2.60 Å) and 7 Pt at 2.72 to 2.84 Å [cuboctahedron]", "Pt2": "2 Ni at 2.63 Å and 10 Pt at 2.68 to 2.89 Å [cuboctahedron]", "Pt3 and Pt4": "9 Pt at 2.67 to 2.80 Å and 3 Ni at 2.72 to 2.78 Å [cuboctahedron]", "Pt5": "4 Ni (2 at 2.54 and 2 at 2.59 Å) and 8 Pt at 2.70 to 2.89 Å [cuboctahedron]", "Pt6": "6 Ni at 2.54 to 2.70 Å and 6 Pt (2 at 2.72, 2 at 2.76 and 2 at 2.81 Å) [cuboctahedron]", "Pt7": "7 Ni at 2.55 to 2.73 Å and 5 Pt (2 at 2.72, 2 at 2.79 and 1 at 2.81 Å) [cuboctahedron]"}, "lowest_mixture_of_other_formulas": [{"formula": "NiPt2", "space_group": "I4/mmm", "share_of_atoms": 0.5, "formation_energy_eV_per_atom": -0.125, "structure_is_from": "Alexandria"}, {"formula": "NiPt", "space_group": "P4/mmm", "share_of_atoms": 0.5, "formation_energy_eV_per_atom": -0.132, "structure_is_from": "the Materials Project"}], "energy_above_that_mixture_meV_per_atom": 48}, "structure": {"cell": {"a": 6.528, "b": 2.717, "c": 9.239, "beta": 90.83}, "sites": [["Ni", "1a", 0, 0, 0], ["Ni", "1a", 0.3274, 0, 0.3209], ["Ni", "1a", 0.655, 0, 0.168], ["Ni", "1b", 0.3366, 0.5, 0.087], ["Ni", "1b", 0.9999, 0.5, 0.7605], ["Pt", "1a", 0.316, 0, 0.847], ["Pt", "1a", 0.6743, 0, 0.6757], ["Pt", "1a", 0.9943, 0, 0.498], ["Pt", "1b", 0.3283, 0.5, 0.582], ["Pt", "1b", 0.6484, 0.5, 0.4005], ["Pt", "1b", 0.6728, 0.5, 0.9362], ["Pt", "1b", 1.006, 0.5, 0.2339]], "relaxed_in": "r²SCAN", "before_relaxation": {"source": "a calculated one from the Alexandria database", "space_group": "Pm", "cell": {"a": 6.581, "b": 2.729, "c": 9.307, "beta": 90.92}, "sites": [["Ni", "1a", 0, 0, 0], ["Ni", "1a", 0.3162, 0, 0.3237], ["Ni", "1a", 0.6457, 0, 0.1681], ["Ni", "1b", 0.3279, 0.5, 0.0916], ["Ni", "1b", 0.996, 0.5, 0.7601], ["Pt", "1a", 0.3171, 0, 0.8495], ["Pt", "1a", 0.6672, 0, 0.6765], ["Pt", "1a", 0.987, 0, 0.4988], ["Pt", "1b", 0.3209, 0.5, 0.5833], ["Pt", "1b", 0.6411, 0.5, 0.403], ["Pt", "1b", 0.6729, 0.5, 0.9369], ["Pt", "1b", 0.9919, 0.5, 0.2346]]}}, "notes_on_the_results": {"notes": ["Another structure of this formula, one from Alexandria in space group C2/m, lies 3 meV per atom below the crystal, which counts as a tie, and has nearly the same volume."]}, "run_times": {"relaxation_and_ground_state": ["The learned potential PET-OMat, first guess at the structure, which DFT may not use (12 atoms): 9 s on 4 vCPUs (AMD EPYC).", "Our DFT code, r²SCAN single point, 2 runs (12 atoms): 52 s (60 k-points, spin-polarised) and 56 s (252 k-points, light settings) on 4 vCPUs (Intel Xeon).", "Our DFT code, r²SCAN single point, 48 runs (spin-polarised): from 26 s (12 atoms, 288 k-points, light settings) to 5.2 min (24 atoms, 126 k-points, light settings) on 16 vCPUs, summing to 77 min.", "Our DFT code, r²SCAN relaxation, 3 runs (spin-polarised): from 73 s (12 atoms, 216 k-points, 5 steps) to 3.5 min (24 atoms, 260 k-points, 5 steps) on 16 vCPUs (Intel Xeon), summing to 6.7 min.", "Our DFT code, r²SCAN single point with band energies (12 atoms, 520 k-points, bands at 360 k-points, spin-polarised): 2.6 min on 16 vCPUs (Intel Xeon).", "Our DFT code, r²SCAN single point with density of states (12 atoms, 120 k-points, 960-point k-mesh for the density of states, spin-polarised): 84 s on 16 vCPUs (Intel Xeon).", "Our DFT code, r²SCAN+SOC single point with density of states (12 atoms, 120 k-points, 960-point k-mesh for the density of states): 3.9 min on 16 vCPUs (Intel Xeon).", "Together these used 25 vCPU-hours."]}}